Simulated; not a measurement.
{"formula": "GaN", "space_group": "F-43m", "property": "the optical frequencies, with the atoms that move in each", "method": {"name": "lattice dynamics at Γ, starting from the crystal as relaxed in HSEsol", "program": "our DFT code", "run_in": "HSEsol", "as_run": ["Our DFT code calculated the vibrations at Γ by perturbation theory in HSEsol, for the relaxed crystal."], "in_general": "The harmonic frequencies at the zone centre of the primitive cell are calculated in the ground state's own method and magnetic order, for a metal or an insulator. They leave out the longitudinal shift, anharmonicity and the rest of the zone, so they can't show that a crystal is stable. Against 15 or more crystals' measurements, r²SCAN's and HSE06's highest frequency was typically 2 or 3% off, more if soft. Our DFT code gives the force constants, or VASP the forces on displaced atoms, from which our own scripts take them. The scripts impose the crystal's symmetry and the acoustic sum rule, and find the modes."}, "notes": ["Our DFT code calculated the vibrations at Γ by perturbation theory in HSEsol, for the relaxed crystal."], "values": {"lowest_optical_vibration_at_Γ_in_cm⁻¹": 564, "highest_vibration_at_Γ_without_the_longitudinal_shift_in_cm⁻¹": 564}, "structure": {"cell": {"a": 4.465}, "sites": [["Ga", "4a", 0, 0, 0], ["N", "4c", 0.25, 0.25, 0.25]], "relaxed_in": "HSEsol", "starting_structure": "a calculated one from the Open Quantum Materials Database"}, "notes_on_the_results": {"notes": ["Optical vibrations at Γ in cm⁻¹: 564 (×3). Its kinetic energy is 83% N and 17% Ga. In a polar crystal these are the transverse frequencies.", "Each element's frequency in cm⁻¹, if one of its atoms moved in every primitive cell, all in step, with the other atoms held, as a root mean square over sites and directions: Ga 231 and N 515. That leaves out the forces between an atom and its own copies, the nearest 3.2 Å away, so an atom that moved alone could be far faster. The root mean square of all the frequencies at Γ, with the three acoustic ones as zero, is 399 cm⁻¹."]}, "run_times": {"this_calculation": ["Our DFT code, HSEsol DFPT Γ-point phonons with their ground state (2 atoms, 9×9×9 k-mesh): 44 s on 16 vCPUs (Intel Xeon)."]}}